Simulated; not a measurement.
{"formula": "Ti4GeN3", "space_group": "P6_3/mmc", "property": "phonon-limited electrical resistivity", "method": {"name": "Harmonic phonons and their coupling to the electrons by linear response in r²SCAN, without spin–orbit coupling, and then the Boltzmann equation, whose result our own script scales to the converged plasma energy", "program": "dft", "known_error": "In our tests it gave 0.35 to 1.6 times the measured resistivities of 37 compounds, and typically 0.85 times."}, "notes": ["The mesh of phonons stands for a supercell 12 Å wide. The electrons' smearing of 0.4 eV, with which the phonons were calculated, can hide a weak charge-density wave. For the sums over the Fermi surface, the phonons and their coupling were interpolated onto a much denser mesh.", "The resistivity that is given without an axis is the inverse of the conductivity's mean over directions, the mean free path is a mean too, and the plasma energy a root mean square.", "In our tests on 20 superconductors, λ in r²SCAN was typically 1.5 times the value inferred from experiment."], "caution": "Some of these results are doubtful; see the notes after them.", "values": {"resistivity_300K_microohm_cm": 32, "resistivity_by_axis_300K_microohm_cm": {"a": 30, "c": 38}, "resistivity_rise_300K_percent_per_K": 0.44, "resistivity_77K_microohm_cm": 2.7, "resistivity_of_8nm_wire_along_best_of_three_axes_300K_microohm_cm": 42, "current_weighted_mean_free_path_300K_nm": 3.9, "drude_lifetime_300K_fs": 8.1, "electronic_thermal_conductivity_by_wiedemann_franz_300K_W_per_m_K": 23, "plasma_energy_eV": 4.3, "plasma_energy_by_axis_eV": {"a": 4.5, "c": 4.0}, "root_mean_square_fermi_speed_1e6_m_per_s": 0.43, "states_of_both_spins_at_fermi_level_per_eV_per_atom": 0.43, "electron_phonon_coupling_lambda": 0.55, "transport_electron_phonon_coupling": 0.59, "phonon_energy_below_which_half_of_the_transport_coupling_lies_meV": 30, "phonon_energy_below_which_half_of_the_resistivity_at_77K_lies_meV": 21}, "structure": {"cell": {"a": 3.008, "c": 22.652}, "sites": [["Ti", "4e", 0, 0, 0.1582], ["Ti", "4f", "1/3", "2/3", 0.055], ["Ge", "2c", "1/3", "2/3", 0.25], ["N", "2a", 0, 0, 0], ["N", "4f", "1/3", "2/3", 0.6078]], "relaxed_in": "r²SCAN", "starting_structure": "a calculated one, made by putting other elements into a structure from the Materials Project or the Crystallography Open Database and relaxing it with the learned potential PET-OMat"}, "ground_state": {"method": "r²SCAN", "program": "dft", "energy_above_hull_meV_per_atom": 10, "magnetic_order": "none"}, "notes_on_the_results": {"notes": ["In μΩ cm, the resistivity is 1207 times the transport coupling, λ_tr, over the square of the plasma energy in eV, times 0.84 for how fully 300 K excites the phonons, and times 1.01 for the rest: the current favours the states that scatter least, and the bands change within kT of the Fermi level. The rise with temperature and the value at 77 K are by Ziman's formula, which at 77 K lay 10 to 80% above the full Boltzmann equation in our tests.", "The wire is a square one along a, the best of three directions at right angles, whose walls scatter every electron diffusely. Wires in other directions may differ: in our two tests on cubic metals, they gave up to 7% more in NiAl, and about twice as much in ReO₃.", "The mean free path isn't scaled to the converged plasma energy, and its convergence with the mesh for the Fermi surface wasn't checked. With an eighth of the points on the mesh for the Fermi surface, the resistivity comes out within 1%, and the wire's differs by under 1%. The full mesh's density of states is within 3% of the converged one. The phonons' own mesh wasn't refined. At q = (0, 0, 0.5) and q = (0.5, 0, 0.5) in the reciprocal axes of the cell that is given, where a distortion would double the primitive cell, the phonons are merely interpolated, so an instability there could be missed."]}, "run_times": {"this_property": ["r²SCAN single point, 2 runs (16 atoms): 12 s (64 k-points) and 17 s (768 k-points) on 4 vCPUs (AMD EPYC).", "r²SCAN relaxation (16 atoms, 288 k-points, 4 steps): 24 s on 4 vCPUs (Intel Xeon 6975P-C).", "r²SCAN relaxation (16 atoms, 768 k-points, 4 steps): 11 s on 16 vCPUs (AMD EPYC).", "r²SCAN DFPT electron–phonon coupling with its ground state, Boltzmann resistivity and Eliashberg equations (16 atoms, 432 k-points, 16-point q-mesh, 8,192-point fine k- and q-mesh): 60 min on 60 vCPUs (Intel Xeon).", "Together these used 60 vCPU-hours."]}}